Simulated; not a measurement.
{"formula": "Nb6FeAl2", "space_group": "P-62m", "property": "orbital make-up of the electronic states", "method": {"name": "r²SCAN, with Löwdin's projections of the states", "program": "our DFT code", "known_error": "In our tests on 61 crystals, our DFT code and VASP agreed within 0.05 eV on a centre and 1 point on a share nine times in ten, but another choice of orbitals often changes a share by 10 to 60% of itself, and typically moves a centre by 0.1 eV, or by 0.3 for an early metal's d and 0.7 for a metal's p."}, "notes": ["Our DFT code projects the states on free atoms' orbitals, made orthogonal by Löwdin's method, and our own script averages over energy, so counts and shares are approximate.", "A shell's centre is the mean energy of the middle 80% of its filled states, over all its element's atoms, and its marks are the means around their 10% and 90% points. Its count includes its share of the bonds, so a formally empty shell has one too.", "Energies are from the Fermi level, and states are counted down to −12 eV, or −17 for Nb 4d and Al 3p. A shell may have gaps between its marks, so its centre is a mean and needn't be a level. Weight in a distant band can pull a mark far out, and the centre too.", "Densities of states are of both spins, and are converged to about 5%, except beside narrow peaks and in dips. Those at the Fermi level are averaged over about 0.1 eV, so beside a steep edge they take in its tail.", "The rest of the states lies in shells that aren't named, such as most elements' outer s, or in no orbital, as between the atoms. Most metals' empty p shells aren't projected on, so their neighbours' counts and shares take in part of that weight.", "The remaining notes are on the crystal's structure and ground state.", "r²SCAN puts the magnetic metals Cr, Fe and Co too low in energy beside many of their compounds, so one that has been made can seem unstable, most of all where that element is among its competing phases.", "r²SCAN can give a metal moments that are too large, or that the real one lacks, and can choose the wrong order."], "values": {"filled_shells": {"Nb 4d": {"electrons_per_atom": 4.2, "centre_eV": -1.93, "lower_mark_eV": -4.0, "upper_mark_eV": -0.5}, "Fe 3d": {"electrons_per_atom": 6.8, "centre_eV": -2.24, "lower_mark_eV": -3.4, "upper_mark_eV": -0.7}, "Al 3p": {"electrons_per_atom": 2.2, "centre_eV": -2.39, "lower_mark_eV": -4.8, "upper_mark_eV": -0.7}}, "states_at_the_fermi_level_per_eV_per_atom": 0.6, "mean_states_per_eV_per_atom_in_ranges_from_the_fermi_level": {"−1.5 to 0 eV": 1.06, "−0.3 to 0 eV": 0.7, "0 to 0.3 eV": 0.6, "0 to 1.5 eV": 0.76}, "shares_at_the_fermi_level_percent": {"Nb 4d": 72, "Fe 3d": 12, "Al 3p": 6, "the rest": 9}, "states_at_the_fermi_level_per_eV_per_atom_of_its_element": {"Nb 4d": 0.65, "Fe 3d": 0.67, "Al 3p": 0.17}}, "structure": {"cell": {"a": 7.291, "c": 3.304}, "sites": [["Nb", "3f", 0.41, 0, 0], ["Nb", "3g", 0.7471, 0, 0.5], ["Fe", "1a", 0, 0, 0], ["Al", "2d", "1/3", "2/3", 0.5]], "relaxed_in": "r²SCAN", "starting_structure": "a calculated one from the Alexandria database"}, "ground_state": {"method": "r²SCAN", "program": "our DFT code", "energy_above_hull_meV_per_atom": 104, "magnetic_order": "ferromagnetic"}, "notes_on_the_results": {"notes": ["Within 1.5 eV of the Fermi level the density of states, per eV and atom and averaged over about 0.1 eV, is highest (1.33) at −0.75 eV. Within 1.5 eV of the Fermi level it is lowest (0.55) at +0.55 eV."]}, "run_times": {"this_property": ["Our DFT code, r²SCAN single point with density of states (9 atoms, 396 k-points, 2,420-point k-mesh for the density of states, spin-polarised): 59 s on 16 vCPUs (AMD EPYC)."]}}